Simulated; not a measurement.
{"formula": "Ti3FeRh2Al3", "space_group": "P-62m", "property": "plasma frequency and Fermi velocity", "method": {"name": "r²SCAN", "program": "The DFT code and BoltzTraP2 26.3.1", "known_error": "In our tests on 28 metals, its plasma frequencies missed the measured ones by 13% in the median and were mostly too high, most of all in the magnets Fe and FeSn, at 1.7 and 2.6 times the measured."}, "notes": ["BoltzTraP2 interpolated the bands from 390 irreducible k-points. The sums over the Fermi surface are at 300 K, without spin–orbit coupling, averaged over magnetic domains. The plasma frequency is Drude's, unscreened. All electrons are taken to have one mean free path λ, which isn't calculated. Correlations that make electrons heavier are left out.", "These are the figures of the magnetic order that is given, and can change much with that order.", "The remaining notes are on the crystal's structure and ground state.", "r²SCAN puts the magnetic metals Cr, Fe and Co too low in energy beside many of their compounds, so one that has been made can seem unstable, most of all where that element is among its competing phases.", "r²SCAN can give a metal moments that are too large, or that the real one lacks, and can choose the wrong order."], "caution": "The crystal's structure or ground state is in some doubt; see the notes after the results.", "values": {"plasma_frequency_eV": 2.36, "rms_fermi_velocity_1e5_m_per_s": 2.94, "resistivity_times_mean_free_path_1e-16_ohm_m2": 28.1, "lowest_plasma_frequency_eV": 1.99, "highest_plasma_frequency_eV": 2.96, "resistivity_times_mean_free_path_along_best_axis_1e-16_ohm_m2": 17.7, "resistivity_times_mean_free_path_along_worst_axis_1e-16_ohm_m2": 39.7}, "structure": {"cell": {"a": 7.157, "c": 2.946}, "sites": [["Ti", "3f", 0.2659, 0, 0], ["Fe", "1b", 0, 0, 0.5], ["Rh", "2c", "1/3", "2/3", 0], ["Al", "3g", 0.6182, 0, 0.5]], "relaxed_in": "r²SCAN", "starting_structure": "a calculated one from the Alexandria database"}, "ground_state": {"method": "r²SCAN", "program": "dft", "energy_above_hull_meV_per_atom": 82, "magnetic_order": "antiferromagnetic", "kind_of_order_is_decided_in_this_method": false}, "notes_on_the_results": {"notes": ["The plasma frequency is 1.99 eV in the ab plane and 2.96 along c, with a root mean square of 2.36. On their own k-mesh, these sums have 0.36 states per eV and atom at the Fermi level.", "The resistivity times λ is 39.7 × 10⁻¹⁶ Ω m² in the ab plane and 17.7 along c, with a harmonic mean of 28.1.", "The remaining notes are on the crystal's structure and ground state.", "The magnetic order is undecided, since the lowest states are too close to rank with confidence."]}, "run_times": {"this_property": ["r²SCAN single point with band energies, 5 runs (18 atoms, 330 k-points, spin-polarised): from 64 s (bands at 66 k-points) to 2.5 min (bands at 320 k-points) on 16 vCPUs (AMD EPYC), summing to 9.0 min.", "BoltzTraP2, band interpolation and Boltzmann transport, 3 runs (18 atoms, 18 bands): from 6 s (66 irreducible k-points) to 8 s (390 irreducible k-points) on 4 vCPUs (AMD EPYC), summing to 20 s.", "Together these used 2.4 vCPU-hours."]}}